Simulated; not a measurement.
{"formula": "C12H8O2S", "space_group": "P2_1", "property": "spin–orbit splittings at the band edges", "method": {"name": "r²SCAN with spin–orbit coupling", "program": "dft", "known_error": "In our tests on 11 semiconductors with no atom heavier than tellurium, r²SCAN's split-off energies were typically 5% under the measured ones (in Carrier and Wei, arXiv:cond-mat/0403409), while its gaps are usually too narrow, and its spin splittings have had only one test against measurement (Sakano et al., arXiv:1205.3005)."}, "notes": ["The bands, and so the gap, were made self-consistent with spin–orbit coupling, with no atom moved.", "Coordinates of k are in the reciprocal axes of the conventional cell.", "The remaining notes are on the crystal's structure and ground state.", "In a crystal of molecules, the gap in r²SCAN+rVV10 was typically 35 to 45% narrower than by G₀W₀ in our tests."], "values": {"r²SCAN_gap_without_the_coupling_eV": 3.28, "r²SCAN_gap_with_the_coupling_eV": 3.28, "valence_top_at": "zone-boundary point k = (0, 0, 0.5)", "conduction_bottom_at": "Γ", "valence_spin_splitting_meV": 0, "valence_spin_splitting_coefficient_α_eV_Å": "under 0.05", "conduction_spin_splitting_meV": 0, "conduction_spin_splitting_coefficient_α_eV_Å": "under 0.05"}, "structure": {"cell": {"a": 6.054, "b": 7.053, "c": 11.191, "beta": 91.05}, "sites": [["C", "2a", 0.0499, 0, 0.2009], ["C", "2a", 0.0764, 0.1322, 0.4752], ["C", "2a", 0.1272, 0.6877, 0.1337], ["C", "2a", 0.0833, 0.1971, 0.2476], ["C", "2a", 0.0873, 0.1726, 0.9145], ["C", "2a", 0.162, 0.4851, 0.8471], ["C", "2a", 0.1703, 0.2164, 0.3724], ["C", "2a", 0.1982, 0.8515, 0.1921], ["C", "2a", 0.1975, 0.1682, 0.5768], ["C", "2a", 0.2351, 0.3224, 0.906], ["C", "2a", 0.2738, 0.6672, 0.8302], ["C", "2a", 0.3609, 0.3144, 0.3987], ["H", "2a", 0.0745, 0.5499, 0.5262], ["H", "2a", 0.1652, 0.1219, 0.6668], ["H", "2a", 0.1387, 0.0429, 0.9588], ["H", "2a", 0.2415, 0.5704, 0.1241], ["H", "2a", 0.1926, 0.2734, 0.1877], ["H", "2a", 0.3647, 0.8638, 0.228], ["H", "2a", 0.3989, 0.314, 0.9464], ["H", "2a", 0.4671, 0.3876, 0.3376], ["O", "2a", 0.1357, 0.7838, 0.7676], ["O", "2a", 0.455, 0.7191, 0.8641], ["S", "2a", 0.4259, 0.3036, 0.5475]], "relaxed_in": "r²SCAN+rVV10", "starting_structure": "a measured one from the Crystallography Open Database"}, "ground_state": {"method": "r²SCAN+rVV10", "program": "dft", "energy_above_hull_meV_per_atom": 215, "magnetic_order": "none"}, "notes_on_the_results": {"notes": ["Without the coupling, neither edge is a threefold level that lies clear of the other bands, so no split-off energy is given.", "Spins at the valence edge: the band's two branches lie within 1 meV of each other. Near the zone-boundary point k = (0, 0, 0.5) they have no splitting that is linear in k, or one with a coefficient under 0.05 eV Å.", "Spins at the conduction edge: the band's two branches lie within 1 meV of each other. Near Γ they have no splitting that is linear in k, or one with a coefficient under 0.05 eV Å.", "The remaining notes are on the crystal's structure and ground state.", "Its volume ends 6% smaller than in the measured structure from which it began. The calculation leaves out thermal and zero-point expansion."]}, "run_times": {"this_property": ["r²SCAN single point, 2 runs (46 atoms): 7 s (24 k-points) and 25 s (80 k-points) on 16 vCPUs.", "r²SCAN single point with band energies, 2 runs (46 atoms, 24 k-points): 12 s (bands at 20 k-points) and 21 s (bands at 75 k-points) on 16 vCPUs (AMD EPYC).", "r²SCAN+SOC single point with band energies (46 atoms, 24 k-points, with a search for the band edges over many further k-points): 56 s on 16 vCPUs (AMD EPYC).", "Together these used 32 vCPU-minutes."]}}